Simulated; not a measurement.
{"formula": "ZnSc2O4", "space_group": "Fd-3m", "property": "point defect", "of": {"defect": "interstitial Sc"}, "method": {"name": "HSE06 supercell at one k-point, with the atoms held where r²SCAN left them after a search in PBEsol, and corrected for its size", "program": "VASP 6.6.1, with our DFT code for the band gap and the permittivities, and pydefect 0.10.1 for the correction", "known_error": "This sort of defect wasn't checked systematically, but donors' levels deeper than 0.1 eV were 0.3 eV from measured ones on average, and anion vacancies' 0.5 eV."}, "notes": ["Charges from +3 to +1 were calculated, in a supercell of 84 atoms whose images lie 10.7 Å apart. There, at one mean-value k-point, away from Γ, VASP relaxed nine defect structures with PBEsol, and then, with r²SCAN, the best at each charge that the defect held. A relaxation stops, often at its first step in the second functional, once it is predicted to gain under 4 meV more in the first or 8 meV in the second, and that gain is counted. One that runs out of steps may have up to 50 meV left. The size correction (after Kumagai and Oba) uses a static permittivity of 15.5.", "Where Sc has a partly filled d or f shell, its levels are less sure, since its structures and spins come from semilocal functionals, and a hybrid too can misplace such a shell.", "Only its likeliest places were calculated, so a lower one may have been missed. Only the nearest neighbours are listed, so longer bonds may be left out.", "The remaining notes are on the crystal's structure and ground state.", "The gap in r²SCAN is typically 20 to 30% too narrow, by our tests."], "caution": "Some of these results are doubtful; see the notes after them.", "structure": {"origin_choice": 2, "cell": {"a": 8.727}, "sites": [["Zn", "8a", 0.125, 0.125, 0.125], ["Sc", "16d", 0.5, 0.5, 0.5], ["O", "32e", 0.2587, 0.2587, 0.2587]], "relaxed_in": "r²SCAN", "starting_structure": "a calculated one from the Open Quantum Materials Database"}, "values": {"host_band_gap_eV": 4.88, "stable_charges": null, "transition_levels": [{"charges": "+3/+2", "above_valence_band_eV": null, "below_conduction_band_eV": null}, {"charges": "+2/+1", "above_valence_band_eV": null, "below_conduction_band_eV": null}, {"charges": "+1/0", "above_valence_band_eV": null, "below_conduction_band_eV": null}]}, "ground_state": {"method": "r²SCAN", "program": "our DFT code", "energy_above_hull_meV_per_atom": 41, "magnetic_order": "none"}, "notes_on_the_results": {"notes": ["VASP then ran HSE06 on three of the defect's structures and on the perfect cell, with the atoms held. Those are the states that were stable in r²SCAN or might become so, with any other spin that lay lowest in PBEsol but that neither of the two could hold, and the hybrid hasn't tested any other charge. The valence-band top is the perfect cell's highest level, moved by r²SCAN's step from its k-point to the true top, and the gap of 4.9 eV is HSE06's by our DFT code.", "As the Fermi level rises through the gap, the defect's charge seems to go from +3 to +2, then +1, then 0. (+3/+2) isn't settled: at a charge of +2, the study in r²SCAN, with self-interaction taken out, traps its electron, and the hybrid binds it less than that study does, and by under 0.6 eV if at all, on a structure from that study. Whatever that state's energy, the charges +3 and +1 cross 4.66 eV above the valence-band top and 0.21 eV below the conduction-band bottom. (+2/+1) isn't settled: at a charge of +2, the study in r²SCAN, with self-interaction taken out, traps its electron, and the hybrid binds it less than that study does, and by under 0.6 eV if at all, on a structure from that study. The charge of +1 may not be stable at all, since the state at a charge of +2 may lie lower. (+1/0) isn't settled: at a charge of 0, its electron might trap itself in so polar a crystal, and no distortion that would trap it was calculated. It isn't known whether the defect can turn negative.", "Counting from the valence-band top, the study from r²SCAN's energies, in the same gap, has (+3/+2) at 4.26 eV; (+2/+1) unsettled at 4.69 eV; (+1/0) not settled. That study's energy at a charge of +2 isn't plain r²SCAN's, whose self-interaction tends to spread a carrier. The trapped electron's energy is taken from its orbital, as calculated in the same structure without that carrier.", "At a charge of +3, it has 6 O at 2.03 to 2.27 Å, and 2 Zn atoms have moved 1.2 to 1.3 Å away from it. At a charge of +1, it has 6 O at 2.18 to 2.24 Å and 2 Zn at 2.35 Å.", "With self-interaction taken out, the study in r²SCAN traps an electron 0.62 eV from the conduction-band bottom, at a charge of +2. Methods can differ by half an eV or more on such a carrier, even on one structure.", "These further numbers aren't settled. A state at a charge of +2 isn't counted, since a carrier is bound less than in r²SCAN with its self-interaction taken out. If it is counted, then by HSE06's own states, at +3, +2 and +1, (+3/+2) lies 0.25 eV below the conduction-band bottom, and (+2/+1) lies 0.18 eV below the conduction-band bottom.", "HSE06 often makes so wide a gap too narrow, by a few tenths of an eV or, in the widest, by over 2 eV, so levels may lie further from one edge or both than is given, and one just inside the true gap may be missed."]}, "run_times": {"this_property": ["Our DFT code, r²SCAN single point (14 atoms, 4×4×4 k-mesh): 3 s on 4 vCPUs (AMD EPYC 9R45).", "Our DFT code, HSE06 single point (14 atoms, 3×3×3 k-mesh): 9 s on 16 vCPUs (AMD EPYC).", "Our DFT code, r²SCAN single point with band energies (14 atoms, 5×5×5 k-mesh, bands at 4 k-points): 6 s on 4 vCPUs (Intel Xeon Platinum 8375C).", "Our DFT code, r²SCAN DFPT Γ-point phonons, permittivity and Born charges with their ground state (14 atoms, 4×4×4 k-mesh, further k-points of its own for the field's response): 87 s on 4 vCPUs (Intel Xeon Platinum 8375C).", "pydefect, finite-size charge corrections, 21 runs: 2 to 4 s each on 4 vCPUs (AMD EPYC), summing to 54 s.", "Its runs, timed or not, include those on the perfect crystal, and the semilocal search for the defect's structures."]}}